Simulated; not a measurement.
{"formula": "Sr2Pb", "space_group": "Pnma", "property": "refractive index and optical absorption", "method": {"name": "r²SCAN with spin–orbit coupling, by independent particles, with the shift that would give HSE06's gap without the coupling, and without excitons, local fields or phonons", "program": "dft", "known_error": "In our tests it missed 15 measured gaps of compounds of Tl, Pb or Bi by 0.4 eV on average, mostly too low, and eight refractive indices were 4% too high."}, "notes": ["Each transition is smeared by 0.1 eV, which limits how well an onset is placed.", "The remaining notes are on the crystal's structure and ground state.", "The ground state's two gaps alone don't show whether spin–orbit coupling has inverted the bands.", "Without spin–orbit coupling, the gap in r²SCAN of a compound of Pb, Bi or Po can be far wider than the real one, as it is in PbTe and Bi₂Te₃.", "With spin–orbit coupling a gap in r²SCAN is usually too narrow, unless the bands are inverted, so it needn't be nearer the real one than the gap without."], "values": {"refractive_index_at_long_wavelengths": 4.53, "electronic_permittivity": 20.5, "refractive_index_at_589_nm": 2.91, "refractive_index_at_589_nm_by_polarisation": {"along a": 2.81, "along b": 2.98, "along c": 2.97}, "birefringence_at_long_wavelengths": 0.715, "birefringence_at_589_nm": 0.168, "abbe_number": null, "onset_of_direct_absorption_at_1_per_μm_eV": 0.49, "onset_above_band_gap_eV": 0.37, "onset_of_direct_absorption_at_10_per_μm_eV": 1.03, "direct_absorption_at_589_nm_per_μm": 58, "efficiency_of_an_ideal_solar_cell_0.5_μm_thick_by_direct_absorption_percent": 0.3}, "structure": {"cell": {"a": 8.518, "b": 5.429, "c": 10.152}, "sites": [["Sr", "4c", 0.0198, 0.25, 0.1797], ["Sr", "4c", 0.1548, 0.25, 0.575], ["Pb", "4c", 0.2517, 0.25, 0.895]], "relaxed_in": "r²SCAN", "starting_structure": "a measured one from the Crystallography Open Database"}, "ground_state": {"method": "r²SCAN", "program": "dft", "energy_above_hull_meV_per_atom": 0, "magnetic_order": "none"}, "notes_on_the_results": {"notes": ["Every transition is moved down by 0.13 eV, which without the coupling would make the least direct gap 0.26 eV, as in HSE06. The coupling narrows r²SCAN's least direct gap by 0.13 eV, to 0.26 eV, which the shift makes 0.13 eV. It narrows r²SCAN's band gap by 0.13 eV, and the same change turns the 0.26 eV in HSE06 into 0.13 eV.", "Direct absorption that is under 1 per μm, but can still matter in a thick piece, begins at the least direct gap of 0.13 eV.", "Some polarisation reaches 1 per μm at 0.35 eV, and at 0.74 eV all of them do, a spread of 0.39 eV. By axis, it is first reached at 0.35 eV along a, 0.46 eV along b and 0.74 eV along c. In between, the strongest absorption falls back to 0.81 per μm, at 0.44 eV.", "Up to 7 eV, the mean ε₂, smoothed, has a peak of 22 at 1.8 eV.", "Light of 589 nm lies above the direct gap, so the index there is the real part of a complex one, which we haven't tested and which can change fast with the wavelength. The mean index doesn't rise from 656 nm to 486, where it is 3.54 and 2.39, so it has no Abbe number.", "Sunlight (AM1.5G) offers 69.0 mA/cm² above the band gap of 0.13 eV, of which a film 500 nm thick on a mirror, with no reflection at its front, absorbs 66.3. With only the radiative loss of a perfect absorber with that gap, a film's efficiency would be 0.3%.", "Without the coupling, by the same functional and shift, absorption would reach 1 per μm at 0.59 eV, which is 0.33 eV above its band gap of 0.26 eV; the spread between polarisations would be 0.48 eV; at 589 nm the absorption would be 72 per μm and the index 3.15; a film's efficiency would be 2.9%.", "The onsets share the error of HSE06's gap. In our tests on 27 semiconductors to which it gave under 1 eV, HSE06 missed the measured gap by 0.2 eV on average."]}, "run_times": {"this_property": ["r²SCAN single point, 2 runs (12 atoms): 16 s (24 k-points) and 23 s (90 k-points) on 4 vCPUs (AMD EPYC).", "HSE06 single point with band energies (12 atoms, 32 k-points, bands at 2 k-points): 19 s on 32 vCPUs (AMD EPYC).", "r²SCAN+SOC single point with band energies (12 atoms, 36 k-points, with a search for the band edges over many further k-points): 19 s on 16 vCPUs (AMD EPYC).", "r²SCAN+SOC ground state and band symmetries (12 atoms, 96 k-points): 2.1 min on 16 vCPUs (AMD EPYC).", "r²SCAN+SOC single point with independent-particle optics (12 atoms, 128 k-points, 1,024-point k-mesh for the optics, 238 empty bands): 35 min on 32 vCPUs (AMD EPYC).", "r²SCAN single point with independent-particle optics (12 atoms, 128 k-points, 1,024-point k-mesh for the optics, 119 empty bands): 2.6 min on 16 vCPUs (AMD EPYC).", "r²SCAN single point with independent-particle optics (12 atoms, 72 k-points, 119 empty bands): 24 min on 4 vCPUs (AMD EPYC).", "Together these used 22 vCPU-hours."]}}